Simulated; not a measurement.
{"formula": "TiCoRhSi", "space_group": "F-43m", "property": "optical response and colour of a metal", "method": {"name": "r²SCAN", "program": "dft", "known_error": "In our tests on 21 metals, its reflectance near 633 nm missed the measured one by 4 percentage points in the median, but by 19 to 28 in copper, TiN and AuAl₂, and in an earlier test by 38 in VN."}, "notes": ["The spectrum is that of independent particles, without local fields or spin–orbit coupling. The free electrons' damping isn't calculated, but taken as 0.1 eV. The transitions between bands are smeared by 0.1 eV, and their lifetimes, which would smooth peaks and dips, are left out.", "A reflectance is a flat surface's at normal incidence, and the colour is that of its mirror reflection in daylight. They and ε are means over polarisations. The film is free-standing and has that mean ε, and the sunlight is AM1.5G. The sphere is far smaller than the wavelength, and a value for a range is a mean over photon energy. The dip is the lowest clear local minimum from 390 to 750 nm, and its place is only rough.", "These are the figures of the magnetic order that is given, and can change much with that order. The plasma energy and colour can be far off if the moments are false.", "The remaining notes are on the crystal's structure and ground state.", "r²SCAN puts the magnetic metals Cr, Fe and Co too low in energy beside many of their compounds, so one that has been made can seem unstable, most of all where that element is among its competing phases.", "r²SCAN can give a metal moments that are too large, or that the real one lacks, and can choose the wrong order."], "caution": "Some of these results are doubtful; see the notes after them.", "values": {"unscreened_plasma_energy_of_free_electrons_eV": null, "lowest_plasmon_eV": null, "interband_onset_eV": 0.87, "reflectance_percent": {"450 nm": 51, "550 nm": 48, "633 nm": 47, "650 nm": 47}, "permittivity_at_633_nm": {"ε1": 23, "ε2": 14}, "dip_in_reflectance": {"wavelength_nm": 420, "reflectance_percent": 49}, "interband_ε2": {"0.5 eV": 0.01, "0.75 eV": 0.01, "1 eV": 11, "1.25 eV": 22, "1.5 eV": 15, "2 eV": 15, "3 eV": 21, "5 eV": 14}, "colour_CIELAB": {"L*": 76, "a*": -3, "b*": -3, "C*": 4}, "sunlight_absorbed_by_an_opaque_piece_percent": 51, "daylight_through_a_10_nm_film_percent": 20, "absorption_of_a_small_sphere_in_water_um2_per_um3": {"400 to 700 nm": 5.7, "700 to 1350 nm": 2.4}, "mean_interband_ε2_from_800_to_2500_nm": 11}, "structure": {"cell": {"a": 5.906}, "sites": [["Ti", "4a", 0, 0, 0], ["Co", "4c", 0.25, 0.25, 0.25], ["Rh", "4d", 0.75, 0.75, 0.75], ["Si", "4b", 0.5, 0.5, 0.5]], "relaxed_in": "r²SCAN", "starting_structure": "a calculated one from the Alexandria database"}, "ground_state": {"method": "r²SCAN", "program": "dft", "energy_above_hull_meV_per_atom": 40, "magnetic_order": "ferromagnetic"}, "notes_on_the_results": {"notes": ["In this method it is a semimetal, whose few free carriers depend on how the Fermi level is smeared. Their plasma energy comes out about 0.9 eV, which is too rough to count as a value, and the plasmon gets none either.", "Up to 8 eV, the mean ε₂ of the transitions between bands has local peaks of 22 at 1.2 eV, 34 at 2.6 eV and 30 at 3.3 eV. It first reaches 1 at 0.87 eV.", "Between 0.5 and 5 eV, a small sphere of it in water absorbs with its most prominent peak at 1.48 eV, where its cross-section for each volume is 3.8 μm² per μm³ and ε is 17 + 15i. By 5 eV that cross-section has risen further, to 39. The sphere's plasmon needs ε₁ near −3.5 and a small ε₂.", "The remaining notes are on the crystal's structure and ground state.", "The crystal's relaxation moved far from the starting structure.", "The crystal's relaxation began in space group I-4m2 with 4 atoms in the primitive cell, and ended within 0.03 Å of the higher symmetry of space group F-43m."]}, "run_times": {"this_property": ["r²SCAN single point with independent-particle optics (4 atoms, 16×16×16 k-mesh, 60 bands, k·p interpolation between the k-points, spin-polarised): 67 s on 4 vCPUs (Intel Xeon)."]}}